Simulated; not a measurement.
{"formula": "RbAc2AgS4", "space_group": "Cmcm", "property": "Bader charges", "method": {"name": "r²SCAN+rVV10, with Bader's analysis of the density", "program": "our DFT code", "known_error": "In our tests on over 100 crystals, our DFT code's and VASP's mean charges of an element differed by 0.01 e in the median, and by about 0.3 e at most, in perchlorates, where our DFT code's match a calculation with all the electrons."}, "notes": ["Sites are numbered by element in the order of the structure's list, and are given only where an element's atoms differ by 0.05 e or more.", "A Bader charge is not an oxidation state: in a salt it's usually smaller, and in an alloy it also counts how the atoms share the space.", "Our own script averages the atoms' charges, and gives any maximum of the density on a bond between two like atoms of a non-metal or metalloid to those atoms.", "The values leave out spin–orbit coupling.", "The remaining notes are on the crystal's structure and ground state.", "r²SCAN+rVV10 puts Cu's and Ag's filled d levels too high, so such a compound's gap is typically 0.6 to 1.1 eV too narrow, and can close."], "structure": {"cell": {"a": 4.354, "b": 14.51, "c": 14.858}, "sites": [["Rb", "4c", 0, 0.1115, 0.25], ["Ag", "4c", 0, 0.8397, 0.25], ["Ac", "8f", 0, 0.3672, 0.0633], ["S", "4a", 0, 0, 0], ["S", "4c", 0, 0.4364, 0.25], ["S", "8f", 0, 0.2635, 0.6097]], "relaxed_in": "r²SCAN+rVV10", "starting_structure": "a calculated one from the Alexandria database"}, "values": {"mean_charges_e": {"Rb": 0.83, "Ag": 0.26, "Ac": 2.05, "S": -1.3}, "charges_of_unlike_sites_e": {"S1": -1.43, "S2": -1.17, "S3": -1.3}, "mean_basin_volumes_Å3": {"Rb": 28.6, "Ag": 21.3, "Ac": 24.8, "S": 33.8}}, "ground_state": {"method": "r²SCAN+rVV10", "program": "our DFT code", "energy_above_hull_meV_per_atom": 19, "magnetic_order": "none"}, "run_times": {"this_property": ["Our DFT code, r²SCAN+rVV10 single point with Bader charges (16 atoms, 80 k-points): 77 s on 4 vCPUs (Intel Xeon)."]}}